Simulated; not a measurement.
{"title": "A matched pair for the selective deposition of HfO₂: HfCp(NMe₂)₃, with AcOH as the inhibitor, on W(110) and on SiO₂", "precursor": "HfCp(NMe₂)₃ [(cyclopentadienyl)tris(dimethylamido)hafnium]", "inhibitor": "AcOH [acetic acid]", "co-reactant": "H₂O [water]", "series": ["Selective deposition: each precursor, after AcOH [acetic acid], on two surfaces. The first is bare W(110), and the second is amorphous SiO₂ with 4.1 OH per nm²", "Selective deposition: HfCp(NMe₂)₃ [(cyclopentadienyl)tris(dimethylamido)hafnium], after each inhibitor, on two surfaces. The first is bare W(110), and the second is amorphous SiO₂ with 4.1 OH per nm²"], "method": "Plane-wave PAW DFT, on periodic slabs. Learned potentials quenched any glass and proposed the poses and paths, and r²SCAN+rVV10 refined the lowest, so it gives the structures, bond lengths and charges. The other functionals' energies are single points on those structures, with hybrids only where the slab has a gap. A lower pose or path may exist, and only a few sorts of first reaction were searched. On a layer those were up to three sorts at what is left of the surface, and one attack on the inhibitor.", "known_errors": "Such calculations failed our test of whether they predict a measured selectivity. A kinetic rule, which we fixed beforehand, turned their energies into a call of growth on one surface, on the other, or with no selectivity. It was right for 22 of 50 published cases (44%), where always saying “no selectivity” is right for 25. Of the 25 selective cases it got 6 and had 3 backwards, and it called 9 of the other 25 selective. Where all the functionals agreed it was right for 19 of 38. On 24 further cases it got 11, as does that same guess. This tests the slabs, the energies and that rule together, and says nothing of any one energy's accuracy. The simpler comparisons of rates that are given here weren't tested themselves, and neither they nor the methods' agreement should be read as a forecast of whether or where a film grows. Each surface is one small, ideal patch, which is taken to stay as it is. A rate is that of the most reactive site that was found, however scarce, so a face with few such sites can seem as reactive as one with many. Steps, grain boundaries, dirt, later reactions, the precursor's decomposition in the gas and the growth of nuclei are left out, so a ratio of first steps' rates isn't a film's selectivity. This method's transition states missed our check against measurements: r²SCAN+rVV10 put 18 of 19, mostly of small molecules on silicon and metals, lower against the gas than experiments do, and was off by 0.38 eV on average (76% of their mean size, or 3.7 decades in a rate at 250 °C), and rev-vdW-DF2 by 0.30 eV (59%). A second check judged r²SCAN+rVV10's mean errors by pass marks that we fixed beforehand. Its measurements are mostly of small molecules, and its desorptions mostly of weakly bound ones, near 200 K. The 55 free-energy barriers to desorption from metals were 22% off, mostly too high, which passes, but is no better than guessing one value for all (rev-vdW-DF2 was 30% off, mostly too low, and misses). Without Au and Ag r²SCAN+rVV10's error is 32%, which would miss. The 31 on bare oxides and graphite were 18% off, which passes (rev-vdW-DF2 was 29% off, and misses). The 20 prefactors of desorption were 1.5 decades off, mostly too high, which only just passes, but is no better than guessing one value for all. The 16 free-energy barriers to a first reaction on metals were 26% off, mostly too low, which misses (rev-vdW-DF2 was 26% off, mostly too low, and misses). The 14 free-energy barriers to a layer's decomposition on metals were 51% off, mostly too high, which misses, and is no better than guessing one value for all (rev-vdW-DF2 was 50% off, and misses). The worst was four times too high, in a perfect layer that left its fragments no free site, and 3 more layers gave no value. The 10 chances that a precursor reacts at a collision were 4.2 decades off, too high in 8, which misses, and is no better than guessing one value for all (rev-vdW-DF2 was 4.0 decades off, too high in 8, and misses). About half of those references are our estimates from the dose that saturates a face, whereas the calculation is for its best site. The 12 chances that H₂ or CH₄ reacts at a collision with a metal were 1.6 decades off, too high in 12, which passes (rev-vdW-DF2 was 1.0 decades off, too high in 10, and passes). The 43 full layers' densities were 27% off, which misses. On metals the outcome was right for 42 of 43 molecules that react on heating, and 18 of 27 that leave whole, which misses. Another 5 of its slowest cases hadn't ended. No rate was checked for a precursor of Mo, Ru or Hf, on a native oxide, or for any precursor on a layer. The SiO₂ slab isn't in its lowest form. The values here count from the slab as it was prepared, unless they say otherwise.", "definitions": "Energies are electronic ones, in eV, with no zero-point term. A binding energy, a top and a reaction energy count from the surface and the molecule apart, and are negative where they lie lower. A reaction's top is its highest saddle, or what stands in for one, and its products may lie higher still. Its barrier is that top above the whole molecule's bound state, as it's given. No barrier was searched between that state and the gas or a path's start, so the desorption barrier is taken as the binding's size. A reaction's values are those of the site where its path was followed, and its product may lie lower at another. A table of the fastest reaction's rates takes each method's own fastest at each temperature. But on a layer each reaction's way in from the gas was followed too, and gives the top where it's the harder step. A layer's loss counts from the intact layer, with any co-reactant apart. It's that of one of the better-held molecules, so a weaker one may go sooner, and the last ones later. A method that has no value for it is given r²SCAN+rVV10's in the fates. Those and the uptakes are a freshly dosed layer's, before any co-reactant. A star marks what is bound to the surface, and ·H a molecule or ligand that has taken up a hydrogen.", "rates": {"about": "Rates are by transition-state theory, from each named method's energies on r²SCAN+rVV10's structures, with a value for each temperature. The spread is the range of the methods' logarithms. rev-vdW-DF2 and optB88-vdW are close kin, so their agreement shows little. Gases are ideal, with their translation, rigid rotation, symmetry number and spin. Calculated vibrations are r²SCAN+rVV10's harmonic ones, of the whole molecule and of the surface's light atoms that it engages. A small imaginary one counts as real, and any under 50 cm⁻¹ is raised to that. Estimated vibrations come from a rule of ours, which turns a gas's rigid motions into soft vibrations and is fitted to calculated ones, so their prefactors are only typical ones. On 919 calculated states, most of them outside that fit, it misses the free energy's thermal part by 12% on average (about 13-fold in a rate at 280 °C), and by far more with bulky ligands, so it's shifted to match a like calculated state where there is one. For a bulky precursor that is bonded or reacting on an insulator's layer, that shift instead comes from fits of ours to how tightly its structure is held, made on about 4,000 calculated states. With each face left out in turn, they miss those states' thermal part by 5% on average (about threefold in a rate at 250 °C). They're less sure in the most crowded states, and at a top that is no saddle. On a conductor's layer the same fits are used, and are less sure, since they were made on insulators. They're corrected there by half of their mean miss on the clean face, for that precursor or else for others. Every site is taken to cover 0.2 nm², to match the calculated one, to ignore its neighbours and to trap each molecule that strikes it while it's empty. Desorption follows from that by detailed balance. “At once” marks a constant over kT/h, about 10¹³ s⁻¹, where this theory fails and no spread is given. A reaction's rate is how fast an unreacted site is converted for good, if that were its only reaction. A product can fall back until its by-product leaves, or until a further step uses it up, which is assumed to take a second. Only the time that a site spends unreacted is counted, so a rate can exceed that step's. A layer's group that leaves as a molecule counts as lost only once it's in the gas. An H atom that splits off an arriving molecule on a metal is assumed not to return. The rate includes the wait for a molecule, so it can't exceed the collisions, and methods that all reach that limit may still differ on the barrier. Tunnelling, other conformers and a weakly bound molecule's free gliding are left out, so the spread isn't the whole error. These are single steps on an ideal face, and not rates of growth.", "celsius": [150, 250, 350], "pressures_Pa": {"precursor": 10, "inhibitor": 100, "co-reactant": 100}}, "surfaces": {"W(110)": {"is": "bare W(110)", "work_function_eV": {"r²SCAN+rVV10": 4.99}}, "SiO₂": {"is": "amorphous SiO₂ with 4.1 OH per nm²", "note": "This is one patch of 1.5 nm² of one glass, whose sites differ from each other and from other patches'. It has strained small rings, and hollows about 5 Å deep.", "slab's_band_edges_from_the_vacuum_eV": {"r²SCAN+rVV10": {"highest_filled": -8.15, "lowest_empty": -1.93}, "HSE06-D3(BJ)": {"highest_filled": -9.09, "lowest_empty": -1.75}}}}, "precursor_on_the_clean_surfaces": {"W(110)": {"doubts": ["Some of these results are doubtful; see the notes after them."], "whole_molecule": {"held_by": "3 bonds between its Hf and the face's W, 7 bonds between its C and the face's W and 2 bonds between its N and the face's W", "shortest_distances_Å": {"its Hf to the face's W": 2.91, "its C to the face's W": 2.22, "its N to the face's W": 2.3}, "its_most_stretched_bond": "Hf–C, by 90%", "bader_charge_of_the_bound_molecule_e": -1.34, "binding_energy_eV": {"r²SCAN+rVV10": -4.46, "rev-vdW-DF2": -3.85, "optB88-vdW": -3.6, "spread": "0.86 eV (19%)"}, "vibrations": "calculated", "desorption": {"log10_prefactor_per_second_at_250_C": 22.3, "log10_rate_constant_per_second": {"r²SCAN+rVV10": [-31.5, -21.2, -14.2], "rev-vdW-DF2": [-24.2, -15.3, -9.3], "optB88-vdW": [-21.2, -12.9, -7.2], "spread": [10.3, 8.3, 7.0]}}}, "fastest_reaction_by_r²SCAN+rVV10_at_250_C": {"equation": "HfCp(NMe₂)₃ → C₁₁H₂₂HfN₃* + H*, by C–H scission", "doubts": ["Its top is the highest structure on the lowest way through all that DFT's search calculated, and may be no true saddle.", "Some of these results are doubtful; see the notes after them."], "sort": "scission of one of its C–H bonds", "lengths_at_its_top_Å": {"C–H, parting": 1.48}, "bader_charge_of_the_gas's_atoms_at_its_end_e": -2.16, "vibrations": "calculated", "log10_prefactor_per_second_at_250_C": 12.9, "notes_on_the_results": {"doubts": ["An approximate top stands in for its transition state, so its rate is rough.", "On its path the molecule comes near its periodic image, so the values include that contact."]}}, "other_reactions": [{"equation": "HfCp(NMe₂)₃ → Hf(C₅H₅)(NMe₂)₂* + NMe₂*", "doubts": ["Some of these results are doubtful; see the notes after them."], "notes_on_the_results": {"doubts": ["On its path the molecule comes near its periodic image, so the values include that contact.", "Its reaction energy is that of a lower form of the product, to which no way was calculated."]}}, {"equation": "HfCp(NMe₂)₃ → Hf(NMe₂)₃* + C₅H₅*", "no_result": "DFT followed it, but its top, its product or its rate was unsound, so its values are left out. As calculated it wasn't clearly faster than those that are given, though it might be."}], "notes_on_the_results": {"doubts": ["The bound molecule comes within 2.2 Å of its periodic image, so its energy includes that contact.", "The bound molecule has a bond far longer than in the gas (Hf–C, by 90%), so it's only loosely called whole. Its binding, and the barriers that count from it, are those of a molecule that has already opened or partly come apart."]}}, "SiO₂": {"cell": "1.45 nm², 101 atoms before the gas, 1×1 k-points and 540 eV", "doubts": ["Some of these results are doubtful; see the notes after them."], "whole_molecule": {"held_by": "1 hydrogen bond between its N and the face's H", "shortest_distances_Å": {"its N to the face's H": 1.6}, "its_most_stretched_bond": "Hf–N, by 5%", "bader_charge_of_the_bound_molecule_e": 0.15, "binding_energy_eV": {"r²SCAN+rVV10": -1.3, "rev-vdW-DF2": -1.15, "optB88-vdW": -1.51, "HSE06-D3(BJ)": -1.37, "ωB97M-V": -1.32, "spread": "0.36 eV (28%)"}, "vibrations": "calculated", "desorption": {"log10_prefactor_per_second_at_250_C": 20.6, "log10_rate_constant_per_second": {"r²SCAN+rVV10": [6.2, 9.0, 10.9], "rev-vdW-DF2": [8.0, 10.4, 12.0], "optB88-vdW": [3.7, 6.9, 9.1], "HSE06-D3(BJ)": [5.4, 8.3, 10.3], "ωB97M-V": [6.0, 8.8, 10.7], "spread": [4.3, 3.5, 2.9]}}}, "fastest_reaction_by_r²SCAN+rVV10_at_250_C": {"equation": "O–H* + HfCp(NMe₂)₃ → O–Hf(C₅H₅)(NMe₂)₂* + HNMe₂", "sort": "exchange of its NMe₂ with the face's O–H", "lengths_at_its_top_Å": {"O–H, parting": 1.85, "H–N, forming": 1.02, "Hf–O, forming": 2.92}, "reaction_energy_with_the_by_product_in_the_gas_eV": {"r²SCAN+rVV10": -1.74, "rev-vdW-DF2": -1.66, "optB88-vdW": -1.95, "HSE06-D3(BJ)": -1.9, "ωB97M-V": -1.85, "spread": "0.29 eV (17%)"}, "desorption_barrier_of_the_by_product_eV": {"r²SCAN+rVV10": 0.58, "rev-vdW-DF2": 0.46, "optB88-vdW": 0.57, "HSE06-D3(BJ)": 0.44, "ωB97M-V": 0.62, "spread": "0.18 eV (31%)"}, "vibrations": "calculated"}, "other_reactions": [{"equation": "O–H* + HfCp(NMe₂)₃ → O–Hf(NMe₂)₃* + CpH", "doubts": ["Some of these results are doubtful; see the notes after them."], "r²SCAN+rVV10": {"reaction_energy_with_the_by_product_in_the_gas_eV": -0.67}, "notes_on_the_results": {"doubts": ["Another proposed path, which might be lower, came to nothing in DFT."]}}], "notes_on_the_results": {"doubts": ["One of its paths starts from a minimum at about -1.8 eV in r²SCAN+rVV10, which lies below the bound molecule but wasn't counted as whole. A molecule that settles there is held more firmly, and may face higher barriers, than is given."]}}}, "inhibitor_on_the_clean_surfaces": {"W(110)": {"doubts": ["Some of these results are doubtful; see the notes after them."], "whole_molecule": {"held_by": "1 bond between its C and the face's W and 3 bonds between its O and the face's W", "shortest_distances_Å": {"its C to the face's W": 2.2, "its O to the face's W": 2.11}, "its_most_stretched_bond": "C–O, by 21%", "bader_charge_of_the_bound_molecule_e": -1.06, "binding_energy_eV": {"r²SCAN+rVV10": -2.12, "rev-vdW-DF2": -1.82, "optB88-vdW": -1.83, "spread": "0.30 eV (14%)"}, "vibrations": "calculated", "desorption": {"log10_prefactor_per_second_at_250_C": 18.9, "log10_rate_constant_per_second": {"r²SCAN+rVV10": [-5.9, -1.2, 2.0], "rev-vdW-DF2": [-2.4, 1.7, 4.5], "optB88-vdW": [-2.5, 1.6, 4.4], "spread": [3.5, 2.9, 2.5]}}}, "fastest_reaction_by_r²SCAN+rVV10_at_250_C": {"equation": "AcOH → OAc* + H*, by O–H scission", "sort": "scission of its O–H bond", "lengths_at_its_top_Å": {"O–H, parting": 1.28}, "bader_charge_of_the_gas's_atoms_at_its_end_e": -1.18, "reaction_energy_eV": {"r²SCAN+rVV10": -3.07, "rev-vdW-DF2": -2.72, "optB88-vdW": -2.76, "spread": "0.35 eV (11%)"}, "vibrations": "calculated and estimated", "log10_prefactor_per_second_at_250_C": 15.1}, "other_reactions": [{"equation": "AcOH → C₂H₃O₂* + H*, by C–H scission", "doubts": ["Some of these results are doubtful; see the notes after them."], "r²SCAN+rVV10": {"reaction_energy_eV": -2.24}, "notes_on_the_results": {"doubts": ["Its reaction energy is that of a lower form of the product, to which no way was calculated."]}}], "notes_on_the_results": {"doubts": ["The bound molecule has a bond far longer than in the gas (C–O, by 21%), so it's only loosely called whole."]}}, "SiO₂": {"cell": "1.45 nm², 101 atoms before the gas, 1×1 k-points and 540 eV", "whole_molecule": {"held_by": "2 hydrogen bonds between its O and the face's H and 1 hydrogen bond between its H and the face's O", "shortest_distances_Å": {"its O to the face's H": 1.74, "its H to the face's O": 1.82}, "bader_charge_of_the_bound_molecule_e": 0.03, "binding_energy_eV": {"r²SCAN+rVV10": -1.1, "rev-vdW-DF2": -1.05, "optB88-vdW": -1.18, "HSE06-D3(BJ)": -1.12, "ωB97M-V": -1.06, "spread": "0.13 eV (12%)"}, "vibrations": "calculated", "desorption": {"log10_prefactor_per_second_at_250_C": 17.8, "log10_rate_constant_per_second": {"r²SCAN+rVV10": [5.9, 8.2, 9.7], "rev-vdW-DF2": [6.5, 8.7, 10.1], "optB88-vdW": [4.9, 7.4, 9.0], "HSE06-D3(BJ)": [5.7, 8.0, 9.6], "ωB97M-V": [6.4, 8.6, 10.0], "spread": [1.6, 1.3, 1.1]}}}, "fastest_reaction_by_r²SCAN+rVV10_at_250_C": {"equation": "OH* + AcOH → OAc* + H₂O", "sort": "condensation of its O–H with the face's O–H group", "lengths_at_its_top_Å": {"O–H, parting": 1.17, "Si–O, parting": 1.78, "H–O, forming": 1.22, "Si–O, forming": 1.84}, "reaction_energy_with_the_by_product_in_the_gas_eV": {"r²SCAN+rVV10": 0.02, "rev-vdW-DF2": 0.08, "optB88-vdW": -0.01, "HSE06-D3(BJ)": 0.03, "ωB97M-V": -0.02, "spread": "0.10 eV"}, "the_same_with_the_product_settled_to_a_lower_form_which_the_rates_do_not_use_eV": {"r²SCAN+rVV10": -0.14, "rev-vdW-DF2": -0.14, "optB88-vdW": -0.2, "HSE06-D3(BJ)": -0.17, "ωB97M-V": -0.16, "spread": "0.06 eV (43%)"}, "desorption_barrier_of_the_by_product_eV": {"r²SCAN+rVV10": 0.55, "rev-vdW-DF2": 0.53, "optB88-vdW": 0.59, "HSE06-D3(BJ)": 0.54, "ωB97M-V": 0.48, "spread": "0.11 eV (20%)"}, "vibrations": "calculated", "log10_prefactor_per_second_at_250_C": 12.2}, "other_reactions": [{"equation": "AcOH → OAc* + H*, by O–H scission, opening one of the face's Si–O bonds", "doubts": ["Its top is the highest structure on the lowest way through all that DFT's search calculated, and may be no true saddle.", "Some of these results are doubtful; see the notes after them."], "r²SCAN+rVV10": {"reaction_energy_eV": -0.92}, "notes_on_the_results": {"doubts": ["At 250 °C its product mostly falls back.", "Its top has no imaginary vibration among the atoms that were moved, so it's very flat, or needs more of the face to move."]}}]}}, "inhibitor_layers": {"W(110)": {"molecules_in_the_cell": 11, "molecules_per_nm2": 7.4, "height_Å": 4.7, "bonds_to_the_face": {"O–W": {"for_each_molecule": 1.9, "mean_Å": 2.08}}, "share_of_the_face_hidden_from_above": 0.98, "widest_opening_from_above_Å": 0.5, "widest_opening_with_one_missing_Å": 0.9, "energy_of_adding_the_first_eV": {"r²SCAN+rVV10": -2.27, "rev-vdW-DF2": -2.1, "optB88-vdW": -2.2, "spread": "0.17 eV (7%)"}, "loss_by_heat": {"equation": "C₂H₃O₂* → C₂H₃O* + O*", "doubts": ["An acid's layer on a metal may also decompose by C–H scission, which wasn't searched, and so may go far sooner than this.", "Some of these results are doubtful; see the notes after them."], "reaction_energy_eV": {"r²SCAN+rVV10": 2.0, "rev-vdW-DF2": 1.94, "optB88-vdW": 1.96, "spread": "0.06 eV (3%)"}, "vibrations": "calculated and estimated", "log10_rate_of_crossing_its_top_per_molecule_per_second": {"r²SCAN+rVV10": [-12.4, -7.5, -4.1], "rev-vdW-DF2": [-11.5, -6.8, -3.5], "optB88-vdW": [-12.0, -7.2, -3.9], "spread": [0.9, 0.7, 0.6]}, "notes_on_the_results": {"doubts": ["By r²SCAN+rVV10 at 250 °C its product mostly falls back, so its rate of crossing is an upper limit on its decomposing by this path.", "In C₂H₃O₂* → C₂H₃O* + O* nothing was followed to the gas. Its products lie where the path ended, which may be far above their lowest places. So the molecule may decompose nearly as fast as it crosses that top.", "The layer is crowded, in that its weakest molecule gains 1.5 eV less than a lone one in r²SCAN+rVV10. Any one molecule's loss can relieve that, so a fast loss may only thin the layer."]}}, "loss_by_H₂O": {"equation": "C₂H₃O₂* + H₂O → AcOH + OH*", "doubts": ["Some of these results are doubtful; see the notes after them."], "reaction_energy_with_the_by_product_in_the_gas_eV": {"r²SCAN+rVV10": 1.15, "optB88-vdW": 1.14}, "the_same_with_the_product_settled_to_a_lower_form_which_the_rates_do_not_use_eV": {"r²SCAN+rVV10": 0.74, "rev-vdW-DF2": 0.55, "optB88-vdW": 0.64, "spread": "0.19 eV (26%)"}, "vibrations": "calculated", "log10_rate_per_molecule_per_second": {"r²SCAN+rVV10": [-23.5, -18.8, -15.6], "rev-vdW-DF2": [-25.2, -20.2, -16.8], "optB88-vdW": [-25.2, -20.1, -16.7], "spread": [1.7, 1.4, 1.2]}, "notes_on_the_results": {"doubts": ["Its saddle is DFT's version of a proposed path's top, and wasn't joined to the reactants and the product, so a higher one may lie on the way.", "The layer is crowded, in that its weakest molecule gains 1.5 eV less than a lone one in r²SCAN+rVV10. Any one molecule's loss can relieve that, so a fast loss may only thin the layer."]}}}, "SiO₂": {"form": "a layer of C₂H₃O₂ from AcOH, held by O–Si bonds, in place of some of the face's OH (AcOH + OH* → C₂H₃O₂* + H₂O)", "molecules_in_the_cell": 5, "molecules_per_nm2": 3.4, "height_Å": 2.2, "bonds_to_the_face": {"O–Si": {"for_each_molecule": 1.0, "mean_Å": 1.65}}, "hydrogen_bonds": {"the face's O–H to its O": {"for_each_molecule": 0.2, "mean_Å": 1.73}}, "share_of_the_face_hidden_from_above": 0.6, "widest_opening_from_above_Å": 4.5, "widest_opening_with_one_missing_Å": 7.0, "face's_protons_left_in_the_cell": {"O–H": 1}, "energy_of_adding_the_first_eV": {"r²SCAN+rVV10": -0.14, "rev-vdW-DF2": -0.14, "optB88-vdW": -0.2, "HSE06-D3(BJ)": -0.17, "ωB97M-V": -0.16, "spread": "0.06 eV (43%)"}, "loss_by_heat": {"equation": "C₂H₃O₂* + H* → AcOH", "doubts": ["Some of these results are doubtful; see the notes after them."], "reaction_energy_with_the_by_product_in_the_gas_eV": {"r²SCAN+rVV10": 1.58, "rev-vdW-DF2": 1.35, "optB88-vdW": 1.54, "HSE06-D3(BJ)": 1.57, "ωB97M-V": 1.6, "spread": "0.25 eV (16%)"}, "vibrations": "calculated", "log10_rate_per_molecule_per_second": {"r²SCAN+rVV10": [0.2, 3.3, 5.2], "rev-vdW-DF2": [2.6, 4.8, 6.3], "optB88-vdW": [0.8, 3.9, 5.8], "HSE06-D3(BJ)": [0.0, 2.8], "ωB97M-V": [0.0, 3.3, 5.2]}, "notes_on_the_results": {"doubts": ["The step C₂H₃O₂* + H* → AcOH uses up a cell's 1 remaining acidic H, so by itself it can take at most 1 of its 5 molecules, and only thins the layer.", "The layer is crowded, in that its weakest molecule gains 0.3 eV less than a lone one in r²SCAN+rVV10. Any one molecule's loss can relieve that, so a fast loss may only thin the layer."]}}, "loss_by_H₂O": {"equation": "C₂H₃O₂* + H₂O → AcOH + OH*", "doubts": ["Some of these results are doubtful; see the notes after them."], "reaction_energy_with_the_by_product_in_the_gas_eV": {"r²SCAN+rVV10": 0.1, "rev-vdW-DF2": 0.1, "optB88-vdW": 0.23, "HSE06-D3(BJ)": 0.15, "ωB97M-V": 0.18, "spread": "0.13 eV (130%)"}, "vibrations": "calculated", "log10_rate_per_molecule_per_second": {"r²SCAN+rVV10": [2.2, 2.0, 1.9], "rev-vdW-DF2": [1.5, 1.4, 1.3], "optB88-vdW": [1.3, 1.3, 1.2], "HSE06-D3(BJ)": [0.7, 0.7, 0.8], "ωB97M-V": [-0.1, 0.1, 0.3], "spread": [2.3, 1.9, 1.6]}, "notes_on_the_results": {"doubts": ["One of its bonds parts where no saddle was located, so its saddle is that of another stage.", "The layer is crowded, in that its weakest molecule gains 0.3 eV less than a lone one in r²SCAN+rVV10. Any one molecule's loss can relieve that, so a fast loss may only thin the layer."]}}}}, "precursor_on_a_full_layer": {"W(110)": {"cell": "1.48 nm², with 161 atoms in the slab and its layer, 2×2 k-points and a cutoff of 540 eV", "not_searched": ["The clean face's reaction HfCp(NMe₂)₃ → Hf(NMe₂)₃* + C₅H₅* wasn't searched here."], "whole_molecule": {"held_by": "no bond or hydrogen bond, going by distances", "shortest_distances_Å": {"its H to an inhibitor's H": 2.19}, "height_of_its_Hf_above_the_undisturbed_layer's_highest_heavy_atom_Å": 4.4, "bader_charge_of_the_bound_molecule_e": 0.0, "binding_energy_eV": {"r²SCAN+rVV10": -0.61, "rev-vdW-DF2": -0.51, "optB88-vdW": -0.79, "spread": "0.28 eV (46%)"}, "vibrations": "estimated", "desorption": {"log10_rate_constant_per_second": {"r²SCAN+rVV10": ["at once", "at once", "at once"], "rev-vdW-DF2": ["at once", "at once", "at once"], "optB88-vdW": [11.1, 12.6, "at once"]}}}}, "SiO₂": {"note": "These take the layer as given, though r²SCAN+rVV10 doesn't show it to stay at 150 or 250 or 350 °C.", "cell": "1.45 nm², with 126 atoms in the slab and its layer, 1×1 k-points and a cutoff of 540 eV", "not_searched": ["The clean face's reaction O–H* + HfCp(NMe₂)₃ → O–Hf(NMe₂)₃* + CpH wasn't searched here."], "whole_molecule": {"held_by": "no bond or hydrogen bond, going by distances", "shortest_distances_Å": {"its H to an inhibitor's O": 2.41}, "height_of_its_Hf_above_the_undisturbed_layer's_highest_heavy_atom_Å": 1.4, "bader_charge_of_the_bound_molecule_e": 0.03, "binding_energy_eV": {"r²SCAN+rVV10": -0.79, "rev-vdW-DF2": -0.7, "optB88-vdW": -1.02, "HSE06-D3(BJ)": -0.82, "ωB97M-V": -0.87, "spread": "0.32 eV (41%)"}, "vibrations": "estimated", "desorption": {"log10_prefactor_per_second_at_250_C": 19.1, "log10_rate_constant_per_second": {"r²SCAN+rVV10": [11.0, 12.6, "at once"], "rev-vdW-DF2": [12.1, "at once", "at once"], "optB88-vdW": [8.2, 10.3, 11.7], "HSE06-D3(BJ)": [10.7, 12.3, "at once"], "ωB97M-V": [10.1, 11.9, 13.0], "spread": [3.9, null, null]}}}, "fastest_reaction_by_r²SCAN+rVV10_at_250_C": {"equation": "O–H* + HfCp(NMe₂)₃ → O–Hf(C₅H₅)(NMe₂)₂* + HNMe₂", "doubts": ["Some of these results are doubtful; see the notes after them."], "sort": "exchange of its NMe₂ with the face's O–H", "lengths_at_its_top_Å": {"O–H, parting": 2.05, "H–N, forming": 1.02, "Hf–O, forming": 2.79}, "reaction_energy_with_the_by_product_in_the_gas_eV": {"r²SCAN+rVV10": -0.39, "rev-vdW-DF2": -0.13, "optB88-vdW": -0.47, "HSE06-D3(BJ)": -0.29, "ωB97M-V": -0.59, "spread": "0.46 eV (118%)"}, "desorption_barrier_of_the_by_product_eV": "The products lie under 0.1 eV higher apart than where the path ended, which may be a strained state.", "vibrations": "estimated", "log10_prefactor_per_second_at_250_C": 9.2, "notes_on_the_results": {"doubts": ["Its saddle is so flat that the precursor's and the reacting atoms' vibrations show no unstable mode, so it may be only a shoulder."]}}, "other_reactions": [{"equation": "[C₂H₃O₂]* + HfCp(NMe₂)₃ → NMe₂* + [C₂H₃O₂]Hf(C₅H₅)(NMe₂)₂, where the inhibitor's group is in square brackets", "doubts": ["Some of these results are doubtful; see the notes after them."], "r²SCAN+rVV10": {"reaction_energy_with_the_by_product_in_the_gas_eV": -0.81}, "notes_on_the_results": {"doubts": ["Its saddle wasn't followed down to the reactants and the products.", "Its product is a lower form that another search met, perhaps at another place, and no path to that form was searched."]}}]}}, "precursor_on_a_layer_with_one_molecule_missing": {"W(110)": {"cell": "1.48 nm², with 154 atoms in the slab and its layer, 2×2 k-points and a cutoff of 540 eV", "not_searched": ["The clean face's reaction HfCp(NMe₂)₃ → Hf(NMe₂)₃* + C₅H₅* wasn't searched here."], "whole_molecule": {"held_by": "no bond or hydrogen bond, going by distances", "shortest_distances_Å": {"its H to an inhibitor's H": 2.25}, "height_of_its_Hf_above_the_undisturbed_layer's_highest_heavy_atom_Å": 4.5, "bader_charge_of_the_bound_molecule_e": 0.01, "binding_energy_eV": {"r²SCAN+rVV10": -0.51, "rev-vdW-DF2": -0.42, "optB88-vdW": -0.67, "spread": "0.25 eV (49%)"}, "vibrations": "estimated", "desorption": {"log10_rate_constant_per_second": {"r²SCAN+rVV10": ["at once", "at once", "at once"], "rev-vdW-DF2": ["at once", "at once", "at once"], "optB88-vdW": [12.5, "at once", "at once"]}}}, "fastest_reaction_by_r²SCAN+rVV10_at_250_C": {"equation": "HfCp(NMe₂)₃ → C₁₁H₂₂HfN₃* + H*, by C–H scission", "doubts": ["Some of these results are doubtful; see the notes after them."], "sort": "scission of one of its C–H bonds", "lengths_at_its_top_Å": {"C–H, parting": 1.93}, "reaction_energy_eV": {"r²SCAN+rVV10": 0.5, "rev-vdW-DF2": 0.69, "optB88-vdW": 0.47, "spread": "0.22 eV (44%)"}, "vibrations": "estimated", "log10_prefactor_per_second_at_250_C": 11.3, "notes_on_the_results": {"doubts": ["Its product has a HfC₁₁H₂₂N₃ with no bond to the face or the layer. Whether that would stay wasn't calculated."]}}}, "SiO₂": {"note": "These take the layer as given, though r²SCAN+rVV10 doesn't show it to stay at 150 or 250 or 350 °C.", "cell": "1.45 nm², with 121 atoms in the slab and its layer, 1×1 k-points and a cutoff of 540 eV", "not_searched": ["The clean face's reaction O–H* + HfCp(NMe₂)₃ → O–Hf(NMe₂)₃* + CpH wasn't searched here."], "whole_molecule": {"held_by": "no bond or hydrogen bond, going by distances", "shortest_distances_Å": {"its H to an inhibitor's O": 2.42}, "height_of_its_Hf_above_the_undisturbed_layer's_highest_heavy_atom_Å": 0.4, "bader_charge_of_the_bound_molecule_e": 0.03, "binding_energy_eV": {"r²SCAN+rVV10": -0.92, "rev-vdW-DF2": -0.8, "optB88-vdW": -1.21, "HSE06-D3(BJ)": -0.97, "ωB97M-V": -1.02, "spread": "0.41 eV (45%)"}, "vibrations": "estimated", "desorption": {"log10_prefactor_per_second_at_250_C": 19.1, "log10_rate_constant_per_second": {"r²SCAN+rVV10": [9.4, 11.3, 12.5], "rev-vdW-DF2": [11.0, 12.5, "at once"], "optB88-vdW": [6.0, 8.5, 10.2], "HSE06-D3(BJ)": [8.9, 10.9, 12.2], "ωB97M-V": [8.3, 10.4, 11.8], "spread": [5.0, 4.0, null]}}}, "other_reactions": [{"equation": "[C₂H₃O₂]* + HfCp(NMe₂)₃ → NMe₂* + [C₂H₃O₂]Hf(C₅H₅)(NMe₂)₂, where the inhibitor's group is in square brackets", "doubts": ["Some of these results are doubtful; see the notes after them."], "r²SCAN+rVV10": {"reaction_energy_with_the_by_product_in_the_gas_eV": -0.82}, "notes_on_the_results": {"doubts": ["Its saddle wasn't followed down to the reactants and the products.", "The surface without what leaves was built afresh from the undisturbed layer, which gave a lower form than the search's own. No path to that form was searched."]}}]}}, "comparison": {"about": "These are calculated steps on ideal slabs, and no forecast of whether or where a film grows, even where the methods agree. A rule that we built on such steps called 22 of 50 published cases of selective deposition rightly (44%), where always saying “no selectivity” gets 25. What follows comes from the same states as the rates above. The precursor's uptake is how often an empty site gains it for at least a second. Where the bound molecule stays that long, every collision is assumed to count, less any that a calculated saddle before that state turns back. Otherwise it's the collisions times the chance of its likeliest reaction that leaves its central atom there. It has a range where a product can fall back or carry that atom off, or where the whole molecule, if it ignored its neighbours, would fill most sites but leaves within a second, as the further step that uses that state up takes a second or no time. Where r²SCAN+rVV10 has a by-product leave within that second, its calculated exit is the further step, and gives no range. By our own criterion the inhibitor stays where a lone molecule takes the layer's form within 100 s at 100 Pa, and then can't return to the gas within a second. A form that loses an H to a metal, or an acidic one to a bare metallic nitride's N or a metal's adsorbed O (whose hop to the metal is assumed), stays instead unless it's over 0.2 eV uphill in free energy, with that H adsorbed or gone as H₂ at 0.1 Pa, and always where we lack the H's energy. The layer is then taken to be complete, unless heat removes one of its molecules, or takes one over the top of a scission on a metal (other than a β hydrogen's), within a second, which may only thin it, and the precursor then has no rate. Nor has it where a form that wouldn't last crosses such a top, or loses one of two fragments other than H, sooner than it returns to the gas. Otherwise, where no form stays the surface is taken to be clean, though a few molecules may still break there, and where only another form does, whose layer wasn't calculated, the precursor has no rate. A layer is full by our own cut-off on what a further molecule gains, and a missing molecule's site is as it was before the inhibitor came. Further bonds, cross-links and reactions of a molecule's leftover ligands are left out, and only a few sorts of loss were searched. A form that has given off a by-product is assumed not to return, though on a hydroxylated oxide it might, by taking a neighbouring OH's proton.", "the_inhibitor's_fate": {"W(110)": {"note": "These leave out a possible way of decomposing, which wasn't searched.", "r²SCAN+rVV10": ["stays", "stays", "stays"], "rev-vdW-DF2": ["stays", "stays", "stays but may not fill its layer"], "optB88-vdW": ["stays", "stays", "stays"]}, "SiO₂": {"r²SCAN+rVV10": ["is thinned by heat", "is thinned by heat", "is thinned by heat"], "rev-vdW-DF2": ["is thinned by heat", "is thinned by heat", "is thinned by heat"], "optB88-vdW": ["is thinned by heat", "is thinned by heat", "is thinned by heat"], "HSE06-D3(BJ)": ["stays", "is thinned by heat", "is thinned by heat"], "ωB97M-V": ["is thinned by heat", "is thinned by heat", "is thinned by heat"]}}, "log10_of_the_precursor's_uptake_on_W(110)_over_that_on_SiO₂": {"without the inhibitor": {"r²SCAN+rVV10": [0.0, 0.0, 0.0], "rev-vdW-DF2": [0.0, 0.0, 0.0], "optB88-vdW": [0.0, 0.0, 0.0], "spread": [0.0, 0.0, 0.0]}}, "at_250_C": {"the inhibitor": "By r²SCAN+rVV10, on W(110) the inhibitor stays, and on SiO₂ it is thinned by heat. On W(110) the layer may decompose far sooner than calculated, by a scission that wasn't searched. On SiO₂ heat removes a better-held molecule of the layer in about 10^-3 s (C₂H₃O₂* + H* → AcOH, +1.6 eV), but that uses up the acidic H, and so only thins it. What that leaves can differ from the calculated gap. On SiO₂ H₂O removes a better-held molecule of the layer in very roughly 10^-2 s (C₂H₃O₂* + H₂O → AcOH + OH*, +0.1 eV). What that leaves can differ from the calculated gap.", "without the inhibitor": "By r²SCAN+rVV10, on W(110) the precursor binds by 4.5 eV and stays, and is assumed to be taken up at every collision, which is an upper limit, as any barrier on its way in is left out. On W(110) its bound state already has a bond far longer than in the gas, and so is partly reacted. On SiO₂ the precursor is taken up by reacting (O–H* + HfCp(NMe₂)₃ → O–Hf(C₅H₅)(NMe₂)₂* + HNMe₂), at about 10^4 s⁻¹. Its calculated uptake is within tenfold on the two by all 3 methods. It's over 1 s⁻¹ on both by all 3 methods."}}}